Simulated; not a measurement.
{"formula": "Sc3Pd2CuIn3", "space_group": "P-62m", "property": "Bader charges", "method": {"name": "r²SCAN, with Bader's analysis of the density", "program": "our DFT code", "known_error": "In our tests on over 100 crystals, our DFT code's and VASP's mean charges of an element differed by 0.01 e in the median, and by about 0.3 e at most, in perchlorates, where our DFT code's match a calculation with all the electrons."}, "notes": ["A Bader charge is not an oxidation state: in a salt it's usually smaller, and in an alloy it also counts how the atoms share the space.", "Our own script averages the atoms' charges, and gives any maximum of the density on a bond between two like atoms of a non-metal or metalloid to those atoms.", "Electrons between the atoms, as in an electride, count as an atom's unless the density has a maximum there."], "structure": {"cell": {"a": 7.619, "c": 3.382}, "sites": [["Sc", "3f", 0.3988, 0, 0], ["Pd", "2d", "1/3", "2/3", 0.5], ["Cu", "1a", 0, 0, 0], ["In", "3g", 0.7324, 0, 0.5]], "relaxed_in": "r²SCAN", "starting_structure": "a calculated one from the Open Quantum Materials Database"}, "values": {"mean_charges_e": {"Sc": 1.56, "Pd": -1.5, "Cu": -0.73, "In": -0.32}, "mean_basin_volumes_Å3": {"Sc": 11.7, "Pd": 24.9, "Cu": 16.9, "In": 22.8}}, "ground_state": {"method": "r²SCAN", "program": "our DFT code", "energy_above_hull_meV_per_atom": 0, "magnetic_order": "none"}, "run_times": {"this_property": ["Our DFT code, r²SCAN single point with Bader charges (9 atoms, 735 k-points): 39 s on 4 vCPUs (AMD EPYC)."]}}